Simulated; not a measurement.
{"formula": "ScInS3", "space_group": "P2_1/m", "property": "orbital make-up of the electronic states", "method": {"name": "r²SCAN+rVV10, with Löwdin's projections of the states", "program": "our DFT code", "known_error": "In our tests on 61 crystals, our DFT code and VASP agreed within 0.05 eV on a centre and 1 point on a share nine times in ten, but another choice of orbitals often changes a share by 10 to 60% of itself, and typically moves a centre by 0.1 eV, or by 0.3 for an early metal's d and 0.7 for a metal's p."}, "notes": ["Our DFT code projects the states on free atoms' orbitals, made orthogonal by Löwdin's method, and our own script averages over energy, so counts and shares are approximate.", "A shell's centre is the mean energy of the middle 80% of its filled states, over all its element's atoms, and its marks are the means around their 10% and 90% points. Its count includes its share of the bonds, so a formally empty shell has one too.", "Energies are from the valence-band top, and states are counted down to −17 eV. A shell may have gaps between its marks, so its centre is a mean and needn't be a level. Weight in a distant band can pull a mark far out, and the centre too.", "The shares of the highest filled and the lowest empty state are means over any states that are degenerate with them. Those within 0.3 eV can differ, since a flatter band nearby can outweigh that state.", "The rest of the states lies in shells that aren't named, such as most elements' outer s, or in no orbital, as between the atoms. Most metals' empty p shells aren't projected on, so their neighbours' counts and shares take in part of that weight.", "The d shell of Sc is wide enough to take in part of the neighbours' states, so its weight in the filled states can be too high.", "These states are calculated without spin–orbit coupling, which would split In 5p.", "The remaining notes are on the crystal's structure and ground state.", "The gap in r²SCAN+rVV10 is typically 20 to 30% too narrow, by our tests."], "caution": "The crystal's structure or ground state is in some doubt; see the notes after the results.", "structure": {"cell": {"a": 6.499, "b": 3.853, "c": 9.941, "beta": 99.94}, "sites": [["Sc", "2e", 0.0118, 0.25, 0.1623], ["In", "2e", 0.5109, 0.25, 0.702], ["S", "2e", 0.1509, 0.25, 0.7251], ["S", "2e", 0.3126, 0.25, 0.3809], ["S", "2e", 0.7738, 0.25, 0.9316]], "relaxed_in": "r²SCAN+rVV10", "starting_structure": "a calculated one from the Alexandria database"}, "values": {"filled_shells": {"Sc 3d": {"electrons_per_atom": 1.6, "centre_eV": null, "lower_mark_eV": null, "upper_mark_eV": -1.0}, "In 5s": {"electrons_per_atom": 0.9, "centre_eV": -6.36, "lower_mark_eV": -12.6, "upper_mark_eV": -3.5}, "In 5p": {"electrons_per_atom": 1.5, "centre_eV": null, "lower_mark_eV": null, "upper_mark_eV": -1.8}, "S 3p": {"electrons_per_atom": 4.7, "centre_eV": -2.04, "lower_mark_eV": -4.2, "upper_mark_eV": -0.7}}, "shares_within_0.3_eV_of_the_valence_band_top_percent": {"S 3p": 95, "Sc 3d": 2, "In 5p": 1, "the rest": 2}, "shares_within_0.3_eV_of_the_conduction_band_bottom_percent": {"Sc 3d": 62, "In 5s": 18, "S 3p": 11, "In 5p": 2, "the rest": 7}, "shares_of_the_highest_filled_state_percent": {"S 3p": 98, "Sc 3d": 1, "In 5p": 1, "the rest": 1}, "shares_of_the_lowest_empty_state_percent": {"Sc 3d": 60, "In 5s": 19, "S 3p": 9, "In 5p": 3, "the rest": 8}}, "ground_state": {"method": "r²SCAN+rVV10", "program": "our DFT code", "energy_above_hull_meV_per_atom": 77, "magnetic_order": "none"}, "notes_on_the_results": {"notes": ["Part of Sc 3d lies far down, among the s bands, which pull its lower mark down to −9.1 eV, and can pull its centre too, which comes out at −2.57 eV, so neither is given as a value.", "Part of In 5p lies far down, among the s bands, which pull its lower mark down to −12.2 eV, and can pull its centre too, which comes out at −5.84 eV, so neither is given as a value.", "The remaining notes are on the crystal's structure and ground state.", "Another structure of this formula, one from Alexandria in space group Cmc2_1, lies 24 meV per atom below the crystal."]}, "run_times": {"this_property": ["Our DFT code, r²SCAN+rVV10 single point with density of states (10 atoms, 84 k-points, 810-point k-mesh for the density of states): 15 s on 16 vCPUs (AMD EPYC)."]}}